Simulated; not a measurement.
{"formula": "Cs2AgYI6", "space_group": "Fm-3m", "property": "effective masses", "method": {"name": "r²SCAN+rVV10 without spin–orbit coupling or phonons, as the bare bands' conductivity masses, averaged over each edge's carriers at 300 K", "program": "The DFT code and BoltzTraP2 26.3.1", "known_error": "In our tests against HSE06 with spin–orbit coupling, r²SCAN's mean masses were 8% off for the electrons of 12 semiconductors and 13% off for the holes of nine, which were mostly too light."}, "notes": ["The distance to the next band is the least at one k-point, among the states within 0.1 eV of the edge.", "Spin–orbit coupling on its heavy atoms can change the masses markedly.", "Spin–orbit coupling splits a degenerate valence top, and in our tests on nine cubic crystals made the holes' density-of-states mass 1.8 times lighter.", "The remaining notes are on the crystal's structure and ground state.", "r²SCAN+rVV10 puts Cu's and Ag's filled d levels too high, so such a compound's gap is typically 1 to 2 eV too narrow, and can close.", "With spin–orbit coupling a gap in r²SCAN+rVV10 is usually too narrow, so it needn't be nearer the real one than the gap without."], "caution": "Some of these results are doubtful; see the notes after them.", "structure": {"cell": {"a": 11.965}, "sites": [["Cs", "8c", 0.25, 0.25, 0.25], ["Ag", "4a", 0, 0, 0], ["Y", "4b", 0.5, 0.5, 0.5], ["I", "24e", 0.2494, 0, 0]], "relaxed_in": "r²SCAN+rVV10", "starting_structure": "a calculated one from the Materials Project"}, "values": {"electron_mass_mₑ": 0.43, "electron_density_of_states_mass_mₑ": 0.94, "effective_density_of_conduction_states_at_300_K_per_cm3": 2.3e+19, "conduction_bottom_at": "X", "distance_to_the_next_conduction_band_eV": 0.15, "hole_mass_mₑ": 0.68, "hole_density_of_states_mass_mₑ": 5.4, "effective_density_of_valence_states_at_300_K_per_cm3": 3.1e+20, "valence_top_at": "L", "distance_to_the_next_valence_band_eV": 0.0}, "ground_state": {"method": "r²SCAN+rVV10", "program": "dft", "energy_above_hull_meV_per_atom": 17, "magnetic_order": "none"}, "notes_on_the_results": {"notes": ["Two bands meet at the valence top, to within 5 meV.", "HSE06 puts the conduction bottom at Γ, so the electrons' masses may differ from these."]}, "run_times": {"this_property": ["r²SCAN+rVV10 single point with band energies (10 atoms, 3×3×3 k-mesh, bands at 10 k-points): 12 s on 4 vCPUs (Intel Xeon).", "r²SCAN+rVV10 single point with band energies, 5 runs (10 atoms, 3×3×3 k-mesh): from 13 s (bands at 69 k-points) to 37 s (bands at 253 k-points) on 16 vCPUs, summing to 1.9 min.", "BoltzTraP2, band interpolation and Boltzmann transport (10 atoms, 9 bands, 506 irreducible k-points): 8 s on 4 vCPUs (AMD EPYC).", "Together these used 32 vCPU-minutes."]}}